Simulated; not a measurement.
{"material": "RuSb on diamond(111)", "family": "contacts to diamond", "design": {"semiconductor": "diamond", "face": "(111)", "contact": "RuSb", "termination": null}, "name": "RuSb on diamond(111)", "semiconductor": "diamond", "semiconductor_face": "(111)", "contact": "RuSb", "contact_structure": "relaxed from COD 9009912", "contact_space_group": "Pnma", "spin": "none, so any magnetic order is left out", "terminating_element": null, "segregated_element": null, "method": "Periodic cells of alternating semiconductor and contact, each with two interfaces and its own orientation of the contact, which takes the strain. The learned potential PET-MAD chose each cell's endings and arrangement. Our DFT code then relaxed all but the semiconductor's middle in r²SCAN (PAW, 480 eV). A barrier joins r²SCAN's Fermi level to the bulk's HSE06 band edges through the electrostatic potential in that middle, with spin–orbit coupling in the valence edge. It and the interface energy are means of the cell's two interfaces. The interface energy is against the bulk semiconductor and the strained contact, whose strain energy is the learned potential's, at the chemical potentials given, which are in the middle of any range that is left free, and against the pure element for any added atoms. That with no reservoir has each cell at the potentials that favour it least, of those that the two crystals allow. A relaxation has settled once its forces are under 0.12 eV/Å and the next step promises under 0.03 eV, or once they are under 0.35 eV/Å and two steps have gained under 0.03 eV.", "check_against_measurements": {"summary": "This method failed its comparison with measurements on such contacts. Against published hole barriers of 38 contacts on bare or terminated diamond, it was 0.62 eV off (root mean square), and 0.31 eV too high on average. The difference between two contacts or terminations was 0.66 eV off, which ties with the 0.67 eV of predicting none. Compounds and interface energies are unchecked. That comparison came before terminated faces were made to keep their order, and a rerun of most of those cases was no better. The calculated gap is 5.30 eV, against a measured 5.47 (as quoted by Baumann and Nemanich, Journal of Applied Physics 83, 2072, 1998). So these values are this method's, and aren't known to be a real contact's.", "properties": {}}, "notes": ["with one cell, the barrier is that of the arrangement found, and another search could give a different one", "every interface is clean and at 0 K; the search lets the outer 3 to 4 Å of each crystal mix, which for a reactive metal can take up most or all of the contact, as that may be only 11 Å thick", "the search is short and can miss the lowest arrangement, and the barriers have no image lowering or band bending", "the k-mesh is shifted to leave out the zone's centre, so states at a band's very edge aren't sampled; a negative barrier means that the Fermi level lies in the band, and its size is rough", "VASP supplied the band edges' small steps from the k-mesh to the true extrema, and the spin–orbit shift"], "electron_barrier_eV": 4.23, "hole_barrier_eV": 1.06, "hse06_band_gap_eV": 5.3, "interface_energy_J_per_m2": 3.69, "interface_energy_with_no_reservoir_J_per_m2": 3.74, "values_are": "means over the cells", "cells_without_a_result": 0, "barrier_standard_error_eV": 0.14, "barrier_standard_error_is": "from the 0.14 eV by which such a contact's cells usually scatter", "chemical_potentials_against_the_elements_eV": {"C": 0.0, "Ru": -0.15, "Sb": -0.15}, "cells": [{"contact_face": "(100)", "contact_strains_percent": [-0.9, -1.1], "area_angstrom2": 49.4, "formula": "C162Ru22Sb24", "electron_barrier_eV": 4.23, "hole_barrier_eV": 1.06, "interface_energy_J_per_m2": 3.69, "k_mesh": [4, 4, 1], "largest_force_eV_per_angstrom": 0.17, "relaxation_settled": true, "thickest_mixed_layer_angstrom": 0.0, "contact_atoms": 46, "contact_atoms_over_3.6_angstrom_from_the_semiconductors": 36, "structure_from_the_learned_potential": {"lattice_angstrom": [[7.553, 0.0, 0.0], [-3.777, 6.541, 0.0], [-0.56, -2.491, 36.363]], "species": ["Sb", "Sb", "Ru", "Ru", "Ru", "Ru", "Sb", "Sb", "Sb", "Sb", "Ru", "C", "C", "C", "C", "C", "C", "C", "C", "C", "C", "C", "C", "C", "C", "C", "C", "C", "C", "C", "C", "C", "C", "C", "C", "C", "C", "C", "C", "C", "C", "C", "C", "C", "C", "C", "C", "C", "C", "C", "C", "C", "C", "C", "C", "C", "C", "C", "C", "C", "C", "C", "C", "C", "C", "C", "C", "C", "C", "C", "C", "C", "C", "C", "C", "C", "C", "C", "C", "C", "C", "C", "C", "C", "C", "C", "C", "C", "C", "C", "C", "C", "C", "C", "C", "C", "C", "C", "C", "C", "C", "C", "C", "C", "C", "C", "C", "C", "C", "C", "C", "C", "C", "C", "C", "C", "C", "C", "C", "C", "C", "C", "C", "C", "C", "C", "C", "C", "C", "C", "C", "C", "C", "C", "C", "C", "C", "C", "C", "C", "C", "C", "C", "C", "C", "C", "C", "C", "C", "C", "C", "C", "C", "C", "C", "C", "C", "C", "C", "C", "C", "C", "C", "C", "C", "C", "C", "C", "C", "C", "C", "C", "C", "Ru", "Sb", "Sb", "Sb", "Sb", "Ru", "Ru", "Ru", "Ru", "Sb", "Sb", "Sb", "Sb", "Ru", "Ru", "Ru", "Ru", "Sb", "Sb", "Sb", "Sb", "Ru", "Ru", "Ru", "Ru", "Sb", "Sb", "Sb", "Sb", "Ru", "Ru", "Ru", "Ru", "Sb", "Sb"], "cartesian_positions_angstrom": [[1.915, 2.543, -13.537], [-0.031, 5.801, -13.266], [-0.213, 1.348, -12.399], [-2.097, 4.588, -12.11], [3.963, 1.686, -12.106], [2.166, 4.749, -12.08], [0.022, 3.39, -10.859], [1.686, 0.494, -10.882], [5.855, 0.472, -10.648], [3.801, 3.637, -10.314], [-0.026, 5.801, -10.1], [-0.004, 2.913, -8.534], [1.257, 0.722, -8.538], [6.28, 0.724, -8.501], [2.542, 2.925, -8.444], [4.995, 2.927, -8.432], [3.769, 5.044, -8.445], [-1.223, 5.115, -8.427], [1.198, 5.114, -8.42], [3.768, 0.669, -8.43], [-0.002, 1.455, -8.084], [1.25, 3.639, -8.038], [-2.527, 5.81, -8.042], [-1.265, 3.637, -8.041], [2.513, 1.446, -8.043], [5.02, 1.451, -8.017], [2.506, 5.805, -8.02], [3.768, 3.635, -7.867], [-0.014, 5.817, -7.844], [-0.001, 1.451, -6.46], [1.249, 3.629, -6.423], [-2.52, 5.813, -6.429], [-1.266, 3.639, -6.431], [2.512, 1.446, -6.427], [5.028, 1.449, -6.424], [2.516, 5.812, -6.421], [3.772, 3.632, -6.364], [-0.011, 5.818, -6.339], [7.553, 0.004, -5.923], [-1.258, 2.18, -5.939], [1.25, 2.171, -5.931], [-2.516, 4.364, -5.897], [2.504, 4.358, -5.896], [-0.008, 4.356, -5.9], [3.767, 2.17, -5.907], [2.502, 0.004, -5.894], [5.035, -0.002, -5.897], [-0.004, -0.0, -4.362], [-1.26, 2.178, -4.375], [1.251, 2.178, -4.368], [-2.518, 4.365, -4.354], [2.513, 4.364, -4.356], [-0.002, 4.355, -4.358], [3.771, 2.177, -4.372], [2.504, 0.004, -4.354], [5.042, 0.001, -4.36], [5.033, 2.905, -3.853], [3.775, 5.09, -3.853], [6.297, 0.728, -3.85], [-0.006, 2.906, -3.848], [-1.264, 5.086, -3.847], [1.25, 0.729, -3.847], [2.511, 2.907, -3.85], [1.256, 5.085, -3.846], [3.775, 0.726, -3.845], [5.036, 2.907, -2.313], [3.777, 5.088, -2.313], [6.294, 0.727, -2.313], [0.0, 2.907, -2.313], [-1.259, 5.088, -2.313], [1.259, 0.727, -2.313], [2.518, 2.907, -2.313], [1.259, 5.088, -2.313], [3.777, 0.727, -2.313], [-1.259, 3.634, -1.799], [-2.518, 5.814, -1.799], [0.0, 1.454, -1.799], [1.259, 3.634, -1.799], [0.0, 5.814, -1.799], [2.518, 1.454, -1.799], [3.777, 3.634, -1.799], [2.518, 5.814, -1.799], [5.036, 1.454, -1.799], [-1.259, 3.634, -0.257], [-2.518, 5.814, -0.257], [0.0, 1.454, -0.257], [1.259, 3.634, -0.257], [0.0, 5.814, -0.257], [2.518, 1.454, -0.257], [3.777, 3.634, -0.257], [2.518, 5.814, -0.257], [5.036, 1.454, -0.257], [0.0, 4.361, 0.257], [-1.259, 6.541, 0.257], [1.259, 2.18, 0.257], [2.518, 4.361, 0.257], [1.259, 6.541, 0.257], [3.777, 2.18, 0.257], [5.036, 4.361, 0.257], [0.0, 0.0, 0.257], [-1.259, 2.18, 0.257], [0.0, 4.361, 1.799], [-1.259, 6.541, 1.799], [1.259, 2.18, 1.799], [2.518, 4.361, 1.799], [1.259, 6.541, 1.799], [3.777, 2.18, 1.799], [5.036, 4.361, 1.799], [0.0, 0.0, 1.799], [-1.259, 2.18, 1.799], [1.259, 5.088, 2.313], [3.777, 0.727, 2.313], [2.518, 2.907, 2.313], [3.777, 5.088, 2.313], [6.294, 0.727, 2.313], [5.036, 2.907, 2.313], [-1.259, 5.088, 2.313], [1.259, 0.727, 2.313], [0.0, 2.907, 2.313], [1.258, 5.085, 3.852], [3.779, 0.725, 3.854], [2.516, 2.902, 3.85], [3.777, 5.083, 3.839], [6.296, 0.722, 3.852], [5.037, 2.907, 3.841], [-1.263, 5.085, 3.845], [1.259, 0.726, 3.846], [0.004, 2.902, 3.848], [3.772, 3.628, 4.352], [-2.522, 5.821, 4.35], [-1.248, 3.625, 4.354], [5.041, 1.462, 4.36], [2.526, 5.806, 4.353], [-0.007, 5.806, 4.361], [2.515, 1.45, 4.368], [0.002, 1.452, 4.362], [1.258, 3.63, 4.363], [3.776, 3.629, 5.887], [-2.518, 5.816, 5.891], [-1.252, 3.628, 5.895], [2.528, 5.808, 5.894], [5.034, 1.458, 5.898], [-0.006, 5.807, 5.902], [1.263, 3.618, 5.922], [0.01, 1.451, 5.924], [2.508, 1.451, 5.929], [-2.516, 4.358, 6.331], [1.261, 6.537, 6.359], [3.773, 2.178, 6.412], [2.523, 4.354, 6.413], [0.004, 4.355, 6.419], [3.781, 6.538, 6.422], [6.297, 2.178, 6.416], [2.514, -0.005, 6.418], [1.259, 2.174, 6.457], [-2.509, 4.357, 7.838], [1.262, 6.532, 7.861], [3.783, 2.173, 8.005], [2.523, 4.358, 8.002], [0.001, 4.357, 8.034], [-1.26, 6.534, 8.03], [6.299, 2.177, 8.03], [-3.773, 6.535, 8.035], [1.256, 2.172, 8.076], [5.04, 2.952, 8.415], [3.826, 5.057, 8.412], [-1.299, 5.059, 8.423], [1.265, 5.12, 8.432], [3.814, 0.698, 8.426], [6.26, 0.698, 8.441], [2.524, 2.904, 8.49], [-0.0, 2.902, 8.53], [1.26, 0.719, 8.531], [-2.498, 4.366, 10.089], [1.234, 6.518, 10.305], [2.952, 3.154, 10.642], [-0.443, 3.11, 10.851], [1.256, 0.235, 10.87], [4.844, 1.924, 12.091], [2.869, 5.42, 12.08], [-0.405, 5.54, 12.102], [1.448, 2.308, 12.394], [-2.492, 4.357, 13.254], [6.9, 1.083, 13.537], [1.316, 4.448, 13.999], [3.188, 1.052, 14.018], [3.537, 5.537, 15.144], [5.257, 2.445, 15.149], [-0.839, 5.265, 15.193], [1.001, 2.094, 15.258], [5.1, 0.031, 16.33], [3.135, 3.278, 16.424], [-0.637, 3.27, 17.01], [1.329, 0.035, 16.983], [2.918, 5.372, 18.126], [4.789, 1.992, 18.153], [-0.306, 5.6, 18.191], [1.531, 2.376, 18.24], [-0.613, 1.124, 19.404], [-2.473, 4.371, 19.313], [1.35, 4.415, 19.963], [3.127, 1.083, 19.991], [3.485, 5.576, 21.096], [5.299, 2.42, 21.158], [-0.806, 5.225, 21.191], [0.948, 2.143, 21.225], [5.046, 0.079, 22.315], [3.163, 3.23, 22.375]]}, "structure_relaxed_in_r2scan": {"lattice_angstrom": [[7.553, 0.0, 0.0], [-3.777, 6.541, 0.0], [-0.571, -2.516, 36.315]], "species": ["Sb", "Sb", "Ru", "Ru", "Ru", "Ru", "Sb", "Sb", "Sb", "Sb", "Ru", "C", "C", "C", "C", "C", "C", "C", "C", "C", "C", "C", "C", "C", "C", "C", "C", "C", "C", "C", "C", "C", "C", "C", "C", "C", "C", "C", "C", "C", "C", "C", "C", "C", "C", "C", "C", "C", "C", "C", "C", "C", "C", "C", "C", "C", "C", "C", "C", "C", "C", "C", "C", "C", "C", "C", "C", "C", "C", "C", "C", "C", "C", "C", "C", "C", "C", "C", "C", "C", "C", "C", "C", "C", "C", "C", "C", "C", "C", "C", "C", "C", "C", "C", "C", "C", "C", "C", "C", "C", "C", "C", "C", "C", "C", "C", "C", "C", "C", "C", "C", "C", "C", "C", "C", "C", "C", "C", "C", "C", "C", "C", "C", "C", "C", "C", "C", "C", "C", "C", "C", "C", "C", "C", "C", "C", "C", "C", "C", "C", "C", "C", "C", "C", "C", "C", "C", "C", "C", "C", "C", "C", "C", "C", "C", "C", "C", "C", "C", "C", "C", "C", "C", "C", "C", "C", "C", "C", "C", "C", "C", "C", "C", "Ru", "Sb", "Sb", "Sb", "Sb", "Ru", "Ru", "Ru", "Ru", "Sb", "Sb", "Sb", "Sb", "Ru", "Ru", "Ru", "Ru", "Sb", "Sb", "Sb", "Sb", "Ru", "Ru", "Ru", "Ru", "Sb", "Sb", "Sb", "Sb", "Ru", "Ru", "Ru", "Ru", "Sb", "Sb"], "cartesian_positions_angstrom": [[1.901, 2.561, -13.498], [-0.032, 5.8, -13.252], [-0.173, 1.322, -12.423], [-2.122, 4.625, -12.099], [3.933, 1.66, -12.092], [2.164, 4.779, -12.099], [-0.007, 3.382, -10.862], [1.668, 0.495, -10.827], [5.871, 0.494, -10.639], [3.798, 3.643, -10.294], [-0.019, 5.804, -10.234], [-0.001, 2.91, -8.54], [1.262, 0.725, -8.535], [6.291, 0.727, -8.496], [2.554, 2.926, -8.442], [4.998, 2.929, -8.436], [3.777, 5.046, -8.435], [-1.207, 5.118, -8.438], [1.204, 5.118, -8.433], [3.776, 0.664, -8.434], [0.006, 1.457, -8.072], [1.255, 3.642, -8.056], [-2.509, 5.811, -8.044], [-1.256, 3.644, -8.05], [2.524, 1.445, -8.05], [5.022, 1.45, -8.023], [2.508, 5.808, -8.025], [3.774, 3.634, -7.854], [-0.003, 5.814, -7.851], [0.001, 1.455, -6.465], [1.257, 3.638, -6.439], [-2.514, 5.813, -6.433], [-1.256, 3.636, -6.438], [2.52, 1.452, -6.437], [5.032, 1.451, -6.43], [2.512, 5.811, -6.431], [3.773, 3.631, -6.367], [0.0, 5.813, -6.348], [7.552, 0.002, -5.942], [-1.257, 2.179, -5.937], [1.257, 2.18, -5.943], [-2.514, 4.36, -5.909], [2.511, 4.362, -5.904], [-0.0, 4.354, -5.903], [3.776, 2.173, -5.899], [2.513, 0.003, -5.906], [5.039, 0.002, -5.898], [0.003, 0.001, -4.381], [-1.255, 2.181, -4.376], [1.258, 2.179, -4.38], [-2.51, 4.364, -4.368], [2.515, 4.363, -4.364], [0.001, 4.353, -4.36], [3.776, 2.174, -4.36], [2.511, 0.003, -4.362], [5.042, 0.003, -4.358], [5.038, 2.907, -3.858], [3.78, 5.09, -3.858], [6.3, 0.728, -3.858], [0.002, 2.905, -3.857], [-1.259, 5.088, -3.853], [1.257, 0.729, -3.858], [2.514, 2.906, -3.857], [1.261, 5.086, -3.852], [3.776, 0.726, -3.851], [5.036, 2.907, -2.313], [3.777, 5.088, -2.313], [6.294, 0.727, -2.313], [0.0, 2.907, -2.313], [-1.259, 5.088, -2.313], [1.259, 0.727, -2.313], [2.518, 2.907, -2.313], [1.259, 5.088, -2.313], [3.777, 0.727, -2.313], [-1.259, 3.634, -1.799], [-2.518, 5.814, -1.799], [0.0, 1.454, -1.799], [1.259, 3.634, -1.799], [0.0, 5.814, -1.799], [2.518, 1.454, -1.799], [3.777, 3.634, -1.799], [2.518, 5.814, -1.799], [5.036, 1.454, -1.799], [-1.259, 3.634, -0.257], [-2.518, 5.814, -0.257], [0.0, 1.454, -0.257], [1.259, 3.634, -0.257], [0.0, 5.814, -0.257], [2.518, 1.454, -0.257], [3.777, 3.634, -0.257], [2.518, 5.814, -0.257], [5.036, 1.454, -0.257], [0.0, 4.361, 0.257], [-1.259, 6.541, 0.257], [1.259, 2.18, 0.257], [2.518, 4.361, 0.257], [1.259, 6.541, 0.257], [3.777, 2.18, 0.257], [5.036, 4.361, 0.257], [0.0, 0.0, 0.257], [-1.259, 2.18, 0.257], [0.0, 4.361, 1.799], [-1.259, 6.541, 1.799], [1.259, 2.18, 1.799], [2.518, 4.361, 1.799], [1.259, 6.541, 1.799], [3.777, 2.18, 1.799], [5.036, 4.361, 1.799], [0.0, 0.0, 1.799], [-1.259, 2.18, 1.799], [1.259, 5.088, 2.313], [3.777, 0.727, 2.313], [2.518, 2.907, 2.313], [3.777, 5.088, 2.313], [6.294, 0.727, 2.313], [5.036, 2.907, 2.313], [-1.259, 5.088, 2.313], [1.259, 0.727, 2.313], [0.0, 2.907, 2.313], [1.258, 5.084, 3.859], [3.775, 0.728, 3.858], [2.514, 2.904, 3.857], [3.775, 5.087, 3.852], [6.298, 0.728, 3.858], [5.037, 2.907, 3.851], [-1.259, 5.089, 3.852], [1.259, 0.732, 3.858], [0.005, 2.904, 3.858], [3.77, 3.629, 4.357], [-2.52, 5.823, 4.358], [-1.251, 3.631, 4.358], [5.037, 1.46, 4.363], [2.522, 5.812, 4.365], [-0.006, 5.812, 4.366], [2.516, 1.454, 4.381], [0.002, 1.453, 4.382], [1.259, 3.631, 4.382], [3.772, 3.634, 5.897], [-2.518, 5.819, 5.902], [-1.254, 3.632, 5.902], [2.523, 5.815, 5.904], [5.036, 1.46, 5.902], [-0.006, 5.812, 5.908], [1.258, 3.63, 5.944], [-0.001, 1.453, 5.945], [2.517, 1.455, 5.942], [-2.518, 4.361, 6.346], [1.259, 6.543, 6.367], [3.782, 2.186, 6.431], [2.521, 4.365, 6.43], [-0.006, 4.361, 6.436], [3.78, 6.537, 6.438], [6.291, 2.185, 6.435], [2.513, -0.004, 6.438], [1.256, 2.177, 6.465], [-2.515, 4.361, 7.851], [1.26, 6.541, 7.854], [3.788, 2.185, 8.024], [2.528, 4.368, 8.024], [-0.01, 4.363, 8.046], [-1.261, 6.53, 8.049], [6.288, 2.187, 8.048], [-3.774, 6.533, 8.055], [1.255, 2.176, 8.072], [5.037, 2.97, 8.432], [3.832, 5.058, 8.433], [-1.312, 5.057, 8.439], [1.258, 5.128, 8.434], [3.813, 0.706, 8.436], [6.257, 0.708, 8.444], [2.52, 2.909, 8.498], [-0.002, 2.907, 8.534], [1.26, 0.723, 8.538], [-2.499, 4.369, 10.234], [1.236, 6.532, 10.294], [2.94, 3.14, 10.64], [-0.408, 3.14, 10.828], [1.264, 0.251, 10.86], [4.879, 1.974, 12.093], [2.872, 5.398, 12.098], [-0.398, 5.553, 12.1], [1.433, 2.308, 12.423], [-2.485, 4.374, 13.253], [6.91, 1.074, 13.498], [1.286, 4.433, 14.009], [3.235, 1.078, 13.972], [3.48, 5.542, 15.135], [5.276, 2.419, 15.144], [-0.882, 5.337, 15.168], [1.043, 2.029, 15.247], [5.061, 0.027, 16.338], [3.12, 3.255, 16.383], [-0.628, 3.291, 16.97], [1.277, -0.011, 16.984], [2.938, 5.315, 18.105], [4.786, 2.061, 18.135], [-0.324, 5.608, 18.18], [1.53, 2.337, 18.209], [-0.591, 1.127, 19.327], [-2.457, 4.372, 19.348], [1.342, 4.404, 19.927], [3.183, 1.092, 19.98], [3.419, 5.633, 21.068], [5.35, 2.32, 21.146], [-0.81, 5.24, 21.174], [0.985, 2.119, 21.177], [5.007, 0.041, 22.346], [3.179, 3.227, 22.303]]}}], "run_times": ["structure search with the learned potential PET-MAD (208 atoms): 1,460 s on 16 vCPUs (AMD EPYC).", "r²SCAN relaxation in our DFT code (208 atoms): 902 s on 16 vCPUs (Intel Xeon).", "r²SCAN single point in our DFT code (208 atoms): 713 s on 16 vCPUs (Intel Xeon)."]}